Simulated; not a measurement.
{"formula": "KAu4Sn2", "space_group": "I-4c2", "property": "optical response and colour of a metal", "method": {"name": "r²SCAN", "program": "dft", "known_error": "In our tests on 21 metals, its reflectance near 633 nm missed the measured one by 4 percentage points in the median, but by 19 to 28 in copper, TiN and AuAl₂, and in an earlier test by 38 in VN."}, "notes": ["The spectrum is that of independent particles, without local fields or spin–orbit coupling. The free electrons' damping isn't calculated, but taken as 0.1 eV. The transitions between bands are smeared by 0.1 eV, and their lifetimes, which would smooth peaks and dips, are left out.", "A reflectance is a flat surface's at normal incidence, and the colour is that of its mirror reflection in daylight. They and ε are means over polarisations. The film is free-standing and has that mean ε, and the sunlight is AM1.5G. The sphere is far smaller than the wavelength, and a value for a range is a mean over photon energy. The dip is the lowest clear local minimum from 390 to 750 nm, and its place is only rough.", "r²SCAN puts the filled d bands of Au too high, so any transitions from them begin too low, in a true metal by some tenths of an eV.", "The lowest plasmon is taken as the first energy at which ε₁ rises through zero with an ε₂ under 2, or under 5 if that zero is sharp. The strongest peak of energy loss can lie far higher. Over 8 eV ε₁ often grazes zero, so the plasmon can be many eV wide, and another zero could have counted. Its energy hasn't been tested against measurement."], "structure": {"cell": {"a": 8.979, "c": 8.21}, "sites": [["K", "4a", 0, 0, 0.25], ["Au", "16i", 0.1411, 0.3395, 0.1659], ["Sn", "8h", 0.1436, 0.6436, 0]], "relaxed_in": "r²SCAN", "starting_structure": "a measured one from the Crystallography Open Database"}, "values": {"unscreened_plasma_energy_of_free_electrons_eV": 4.67, "least_unscreened_plasma_energy_over_polarisations_eV": 4.18, "polarisation_of_plasmon_and_onset": "along c", "lowest_plasmon_eV": 9.97, "interband_onset_eV": null, "reflectance_percent": {"450 nm": 55, "550 nm": 49, "633 nm": 51, "650 nm": 50}, "permittivity_at_633_nm": {"ε1": -2.8, "ε2": 18}, "dip_in_reflectance": {"wavelength_nm": 560, "reflectance_percent": 49}, "interband_ε2": {"0.5 eV": 45, "0.75 eV": 22, "1 eV": 19, "1.25 eV": 17, "1.5 eV": 19, "2 eV": 17, "3 eV": 11, "5 eV": 4.0}, "plasmonic_quality_−ε1/ε2_at_633_nm": 0.16, "colour_CIELAB": {"L*": 76, "a*": 2, "b*": -5, "C*": 5}, "sunlight_absorbed_by_an_opaque_piece_percent": 42, "daylight_through_a_10_nm_film_percent": 28, "width_of_hyperbolic_range_eV": 0.0, "absorption_of_a_small_sphere_in_water_um2_per_um3": {"400 to 700 nm": 16, "700 to 1350 nm": 8.2}, "mean_interband_ε2_from_800_to_2500_nm": 21}, "ground_state": {"method": "r²SCAN", "program": "dft", "energy_above_hull_meV_per_atom": 23, "magnetic_order": "none"}, "notes_on_the_results": {"notes": ["The free electrons' plasma energy is 4.67 eV (4.2 across c and 5.5 along c). The plasmon is given for light polarised along c, where the crystal conducts best. That polarisation's ε₁ first rises through zero at 1.40 eV, but with an ε₂ of 28 that is too damped to count as a plasmon. The lowest zero that is sharp, or has little loss, is the plasmon at 9.97 eV.", "For light polarised along c, the ε₂ of the transitions between bands is already over 1 at 0.3 eV, the lowest energy that is looked at, so no onset is given. A clear window, in which it stays under 1 just above the plasmon, is looked for only where the plasmon lies under 5 eV.", "At 633 nm, by axis, ε is 1.4 + 11i across c and −11 + 30i along c. Depending on the polarisation, it reflects 42% across c and 67% along c, a contrast of 25 points.", "Between 0.5 and 5 eV, a small sphere of it in water absorbs with its most prominent peak at 4.84 eV, where its cross-section for each volume is 114 μm² per μm³ and ε is −2.6 + 3.0i for the polarisation that absorbs most. The sphere's plasmon needs ε₁ near −3.5 and a small ε₂.", "From 1.70 eV to 2.81 eV, ε₁ is negative for one polarisation and positive for another, and that is the widest of several such stretches. But to count as hyperbolic it has to be larger in size than ε₂ in both, and no such range is 0.05 eV wide. Within that stretch it comes nearest at 2.36 eV, where ε is 4.0 + 12i across c and −15 + 20i along c."]}, "run_times": {"this_property": ["r²SCAN single point with independent-particle optics (14 atoms, 192 k-points, 208 bands, k·p interpolation between the k-points): 3.9 min on 4 vCPUs (AMD EPYC)."]}}